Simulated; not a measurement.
{"formula": "Nb5Si3", "space_group": "I4/mcm", "property": "electric field gradients and quadrupole couplings", "method": {"name": "r²SCAN", "program": "dft", "known_error": "In our tests on 74 crystals, 83 quadrupole couplings of various elements lay typically 10% from the measured ones, and within 25% four times in five, though small ones can be far off."}, "notes": ["The gradients are for atoms at rest. Vzz is the tensor's principal value of largest size. A coupling is the size of eQVzz/h, for the isotope's tabulated quadrupole moment Q (Stone, IAEA, INDC(NDS)-0833, 2021). A site's number counts its element's sites in the structure's order.", "The remaining notes are on the crystal's structure and ground state.", "A real form can lie above another if it is made at high pressure or temperature. DFT can also misrank two forms, as r²SCAN puts rutile above anatase, and hcp Co above bcc."], "caution": "Some of these results are doubtful; see the notes after them.", "structure": {"cell": {"a": 10.05, "c": 5.064}, "sites": [["Nb", "4b", 0, 0.5, 0.25], ["Nb", "16k", 0.0761, 0.2189, 0], ["Si", "4a", 0, 0, 0.25], ["Si", "8h", 0.1645, 0.6645, 0]], "relaxed_in": "r²SCAN", "starting_structure": "a measured one from the Crystallography Open Database"}, "values": {"sites": {"Nb1": {"Vzz_1e21_V_per_m2": 3.44, "asymmetry": 0.0, "Vzz_axis": "along c (towards a neighbouring Nb)", "isotope": "93Nb", "quadrupole_coupling_size_MHz": 26.6, "highest_NQR_line_MHz": 4.43}, "Nb2": {"Vzz_1e21_V_per_m2": 0.51, "asymmetry": 0.17, "Vzz_axis": "at right angles to c", "isotope": "93Nb", "quadrupole_coupling_size_MHz": 3.93, "highest_NQR_line_MHz": 0.653}, "Si1": {"Vzz_1e21_V_per_m2": 3.84, "asymmetry": 0.0}, "Si2": {"Vzz_1e21_V_per_m2": 3.18, "asymmetry": 0.44}}}, "ground_state": {"method": "r²SCAN", "program": "dft", "energy_above_hull_meV_per_atom": 44, "magnetic_order": "none"}, "notes_on_the_results": {"notes": ["By Löwdin's projections, Nb1's d orbitals hold 4.41 electrons, and dxy + dx²−y² − (dxz + dyz)/2 − dz² is −0.18, with z along the axis of Vzz; Nb2's d orbitals hold 4.39 electrons, and dxy + dx²−y² − (dxz + dyz)/2 − dz² is +0.05, with z along the axis of Vzz. These counts move charge from anions to cations, so they compare only between sites with like neighbours, and to about 0.03 electron. A positive imbalance makes Vzz more positive, but uneven p orbitals, which aren't counted, often outweigh it.", "At Si1 and Si2, a coarser mesh of k-points may change the gradient by up to a quarter, or by 0.04 × 10²¹ V/m² where it is small.", "The remaining notes are on the crystal's structure and ground state.", "The crystal lies 44 meV per atom above another structure of this formula, a measured one (COD 1528784) in space group I4/mcm too but with its atoms arranged differently."]}, "run_times": {"this_property": ["r²SCAN single point with electric field gradients (16 atoms, 1,029 k-points): 8 s on 16 vCPUs (AMD EPYC).", "r²SCAN single point with electric field gradients (16 atoms, 360 k-points): 11 s on 4 vCPUs (AMD EPYC).", "r²SCAN single point (16 atoms, 360 k-points): 22 s on 4 vCPUs (AMD EPYC).", "Together these used 4.3 vCPU-minutes."]}}